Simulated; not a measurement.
{"formula": "Li2CaMnCl8", "space_group": "P-1", "property": "band gap", "method": {"name": "HSE06, without phonons or spin–orbit coupling", "program": "dft", "known_error": "In our tests on 44 magnetic insulators of 3d metals, HSE06 missed the measured gap, mostly an edge of absorption, by 0.7 eV on average, and was usually too wide."}, "notes": ["The least direct gap is taken within one spin.", "Coordinates of k are in the reciprocal axes of the conventional cell.", "The remaining notes are on the crystal's structure and ground state.", "r²SCAN+U+rVV10 can choose the wrong magnetic order, or give one to a crystal that really has none."], "caution": "The crystal's structure or ground state is in some doubt; see the notes after the results.", "structure": {"cell": {"a": 6.211, "b": 6.221, "c": 7.74, "alpha": 68.84, "beta": 87.88, "gamma": 79.01}, "sites": [["Li", "2i", 0.4697, 0.319, 0.1988], ["Ca", "1a", 0, 0, 0], ["Mn", "1b", 0, 0, 0.5], ["Cl", "2i", 0.0851, 0.2601, 0.2145], ["Cl", "2i", 0.1376, 0.2092, 0.6457], ["Cl", "2i", 0.3352, 0.7691, 0.5203], ["Cl", "2i", 0.3999, 0.7319, 0.0718]], "relaxed_in": "r²SCAN+U+rVV10 (U = 1.7 eV on Mn)", "starting_structure": "a calculated one from the Alexandria database"}, "values": {"band_gap_eV": 1.62, "gap_type": "indirect", "valence_top_at": "Γ", "conduction_bottom_at": "zone-boundary point k = (0, 0.5, 0.5)", "least_direct_gap_eV": 1.68, "least_direct_gap_at": "Γ", "sizes_of_the_largest_moments_within_atomic_spheres_μB": {"Mn": 3.17}}, "ground_state": {"method": "r²SCAN+U+rVV10", "program": "dft", "energy_above_hull_meV_per_atom": 65, "band_gap_eV": 0.77, "magnetic_order": "ferromagnetic", "kind_of_order_is_decided_in_this_method": false}, "notes_on_the_results": {"notes": ["Both edges belong to the majority spin.", "The remaining notes are on the crystal's structure and ground state.", "The magnetic order is undecided, since the lowest states are too close to rank with confidence.", "The gap depends on the order: in r²SCAN+U+rVV10 and on the same k-points, another state, with opposed spins and no net moment, has a gap that is 0.18 eV wider."]}, "run_times": {"this_property": ["HSE06 single point with band energies (12 atoms, 32 k-points, bands at 6 k-points, spin-polarised): 19 s on 16 vCPUs (AMD EPYC)."]}}